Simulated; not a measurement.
{"formula": "BiGeSbO6", "space_group": "P-31c", "property": "electronic permittivity and Born charges", "method": {"name": "HSE06 perturbation theory, with the ions held, on the structure from r²SCAN", "program": "dft", "known_error": "In our tests of HSE06 on 19 crystals without moments, the electronic permittivity was typically 2% from the measured one, and at worst 35% too low."}, "notes": ["The indices and the reflectance, at normal incidence, hold well below the gap and above the vibrations, and the polarisability is by Clausius and Mossotti's relation. A single permittivity is a mean over directions, and the single index and the reflectance follow from the mean electronic permittivity. The principal indices are listed lowest first, and the birefringence is their spread.", "Tensors have x along a and y in the plane of a and b, and a Born tensor is that of the atom at its site's listed position, with a row for each direction of the field.", "The structure's stability wasn't tested in HSE06.", "The values leave out spin–orbit coupling.", "The remaining notes are on the crystal's structure and ground state.", "With spin–orbit coupling a gap in r²SCAN is usually too narrow, so it needn't be nearer the real one than the gap without."], "values": {"electronic_permittivity": 4.42, "refractive_index": 2.1, "principal_refractive_indices": [2.097, 2.104, 2.104], "birefringence": 0.006, "reflectance_below_the_gap": 0.126, "electronic_polarisability_Å3_per_formula_unit": 14.6, "electronic_permittivity_tensor": [[4.43, 0, 0], [0, 4.43, 0], [0, 0, 4.4]], "born_charges_e": [{"site": "Bi", "mean": 5.11, "tensor": [[4.76, -0.14, 0], [0.14, 4.76, 0], [0, 0, 5.81]]}, {"site": "Ge", "mean": 4.22, "tensor": [[4.48, 0, 0], [0, 4.48, 0], [0, 0, 3.71]]}, {"site": "Sb", "mean": 4.84, "tensor": [[5.07, 0, 0], [0, 5.07, 0], [0, 0, 4.38]]}, {"site": "O", "mean": -2.36, "tensor": [[-2.31, 0.13, 0.6], [0.16, -2.46, -1.09], [0.58, -0.98, -2.32]]}]}, "structure": {"cell": {"a": 5.139, "c": 10.026}, "sites": [["Bi", "2b", 0, 0, 0], ["Ge", "2c", "1/3", "2/3", 0.25], ["Sb", "2d", "2/3", "1/3", 0.25], ["O", "12i", 0.0121, 0.378, 0.1433]], "relaxed_in": "r²SCAN", "starting_structure": "a calculated one from the Alexandria database"}, "ground_state": {"method": "r²SCAN", "program": "dft", "energy_above_hull_meV_per_atom": 3, "magnetic_order": "none"}, "notes_on_the_results": {"notes": ["The remaining notes are on the crystal's structure and ground state.", "Without spin–orbit coupling, a wide gap in r²SCAN of an oxide of Bi is typically within about 10% of the measured edge of absorption."]}, "run_times": {"this_property": ["HSE06 single point (18 atoms, 12 k-points): 7 s on 16 vCPUs (Intel Xeon).", "HSE06 DFPT permittivity and Born charges with their ground state (18 atoms, 12 k-points, further k-points of its own for the field's response): 36 s on 16 vCPUs (AMD EPYC).", "Together these used 11 vCPU-minutes."]}}